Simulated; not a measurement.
{"formula": "TiCoIr2", "space_group": "P4/mmm", "property": "Mössbauer parameters", "of": {"nucleus": "193Ir"}, "method": {"name": "r²SCAN", "program": "dft", "known_error": "These runs use the DFT code's usual PAW data, as the ground state did."}, "notes": ["The hyperfine field rests on the calculated magnetic order, leaves out its orbital and dipolar parts, which can be as large, and isn't given as a value. It has hardly been tested at this nucleus, and may be several times off.", "Spin–orbit coupling is left out, which can move the gradients at and beside Ir. In our tests it moved some heavy elements' by next to nothing, and Bi's in Bi₂Se₃ by over half.", "The gradients are those of the magnetic state, whose order, uneven filling of the orbitals or slight distortion can give a site a gradient or an asymmetry that the structure's symmetry forbids.", "The remaining notes are on the crystal's structure and ground state.", "r²SCAN puts the magnetic metals Cr, Fe and Co too low in energy beside many of their compounds, so one that has been made can seem unstable, most of all where that element is among its competing phases.", "r²SCAN can give a metal moments that are too large, or that the real one lacks, and can choose the wrong order."], "values": {"sites": {"Ir": {"isomer_shift_mm_per_s": 1.1, "quadrupole_splitting_mm_per_s": 2.39, "Vzz_1e21_V_per_m2": 14.8, "asymmetry": 0.57, "Vzz_axis": "along c", "contact_hyperfine_field_T": null}}}, "structure": {"cell": {"a": 3.857, "c": 3.638}, "sites": [["Ti", "1a", 0, 0, 0], ["Co", "1c", 0.5, 0.5, 0], ["Ir", "2e", 0, 0.5, 0.5]], "relaxed_in": "r²SCAN", "starting_structure": "a calculated one from the Alexandria database"}, "ground_state": {"method": "r²SCAN", "program": "dft", "energy_above_hull_meV_per_atom": 38, "magnetic_order": "antiferromagnetic"}, "notes_on_the_results": {"notes": ["The parameters are for atoms at rest. Velocities are for the γ ray of 73 keV. The splitting has the sign of eQVzz, for the ground level's tabulated quadrupole moment Q of +751 mb (Stone, IAEA, INDC(NDS)-0833, 2021).", "At Ir the calculation gives a contact hyperfine field of zero.", "By Löwdin's projections in the DFT code, Ir's d orbitals hold 8.00 electrons, and dxy + dx²−y² − (dxz + dyz)/2 − dz² is −0.10, with z along the axis of Vzz. These counts move charge from anions to cations, so they compare only between sites with like neighbours, and to about 0.03 electron. A positive imbalance makes Vzz more positive, but uneven p orbitals, which aren't counted, often outweigh it.", "The isomer shift is against Ir metal, from the density at the nucleus by a straight line that is fitted to the measured shifts of 7 sites. So few sites make the known error itself unsure, and five of them are complex ions, which we calculated in salts of our own choice."]}, "run_times": {"this_property": ["r²SCAN single point with electric field gradients (8 atoms, 3,564 k-points, spin-polarised): 40 s on 16 vCPUs (Intel Xeon).", "r²SCAN single point with electric field gradients on a coarser k-mesh as a check (8 atoms, 1,764 k-points, spin-polarised): 2.3 min on 4 vCPUs (Intel Xeon).", "r²SCAN single point (8 atoms, 784 k-points, spin-polarised): 32 s on 4 vCPUs (AMD EPYC).", "Together these used 22 vCPU-minutes."]}}